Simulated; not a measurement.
{"formula": "VBr2", "space_group": "P-3m1", "property": "phonon spectrum", "method": {"name": "harmonic phonons by finite displacements in r²SCAN+U+rVV10", "program": "The DFT code for the forces and phonopy 4.13 for the interpolation, with our own scripts for the force constants and sums", "known_error": "In our tests of r²SCAN on magnetic insulators, mostly with a U, the highest optical frequency at Γ, without any longitudinal shift, was typically 1% from the measured one and at worst 35% (17 crystals), and the entropy, which lacks the spins' part, up to 22% too low (4)."}, "notes": ["The force constants are from frozen waves at 8 distinct wavevectors, on a superlattice that is at least 7 Å across.", "In its magnetic state the force constants repeat in a cell 2 times the primitive one, in which modes are counted.", "The LO–TO splitting is from Born charges and ε∞ found by perturbation theory with PBEsol+U, on the crystal as relaxed in PBEsol+U, with a U of 2.4 eV on V, so the longitudinal modes and the highest frequency are less sure than the rest.", "The modes are counted in a larger cell than the crystal's primitive one, and each wave holds several of the crystal's own. So Γ, the zone's boundary and a wave that doubles the cell are here the larger cell's, and no frequency counts as the crystal's value at one of those.", "The sums over the modes are given whether or not the crystal survives to each temperature, and leave out anharmonicity, thermal expansion and the spins' part.", "An instability between the calculated wavevectors could be missed, as could a weak one to a uniform strain.", "The Debye temperature is that of a Debye spectrum with the same mean frequency, and can lie far from the usual one, which rests on the sound waves.", "The dispersion's lines are in the reciprocal axes of the conventional cell, and run from Γ up to the wave that doubles the cell in which modes are counted, so each point also has the modes that are folded onto it. A point with * is interpolated, which is least sure for the lowest branches, and can make a real mode imaginary. At ζ = 0 the longitudinal modes have their shift for that direction. On a superlattice under 10 Å across, a low mode with * can be off by half or more, as one was in our test of HfVGe. The moments make some equivalent directions unlike. Each line is only one of those, and its indices don't say which.", "Wavevectors q are in the reciprocal axes of the conventional cell.", "The remaining notes are on the crystal's structure and ground state.", "A non-collinear magnetic order, of which none was calculated, may be lower.", "In our tests on five chlorides and bromides, the gap in r²SCAN with a U was up to 1.5 eV too narrow.", "r²SCAN+U+rVV10 can choose the wrong magnetic order, or give one to a crystal that really has none."], "caution": "Some of these results are doubtful; see the notes after them.", "structure": {"cell": {"a": 3.775, "c": 6.22}, "sites": [["V", "1a", 0, 0, 0], ["Br", "2d", "1/3", "2/3", 0.2415]], "relaxed_in": "r²SCAN+U+rVV10 (U = 1 eV on V)", "starting_structure": "a calculated one from the Materials Project"}, "values": {"has_imaginary_modes": false, "highest_frequency_cm-1": 268, "dispersion_in_the_larger_cell_cm-1": {"(ζ, 0, 0)": {"ζ = 0": [0, 0, 0, 88, 91, 118, 122, 122, 122, 129, 155, 159, 213, 219, 222, 250, 253, 258], "ζ = 1/8*": [24, 31, 48, 83, 95, 118, 122, 122, 127, 133, 152, 156, 213, 221, 222, 248, 251, 252], "ζ = 1/4*": [51, 58, 77, 88, 105, 110, 121, 126, 134, 136, 149, 151, 213, 220, 226, 236, 241, 250], "ζ = 3/8*": [77, 78, 82, 94, 112, 116, 120, 125, 131, 136, 151, 152, 212, 216, 220, 222, 243, 248], "ζ = 1/2": [85, 85, 90, 90, 119, 119, 120, 120, 129, 129, 155, 155, 212, 212, 217, 217, 246, 246]}, "(ζ, ζ, 0)": {"ζ = 0": [0, 0, 0, 88, 91, 118, 122, 122, 122, 129, 155, 159, 213, 219, 222, 250, 253, 258], "ζ = 1/6*": [52, 52, 73, 73, 94, 94, 127, 127, 134, 134, 150, 150, 216, 216, 234, 234, 249, 249], "ζ = 1/4*": [51, 58, 77, 88, 105, 110, 121, 126, 134, 136, 149, 151, 213, 220, 226, 236, 241, 250], "ζ = 1/3*": [53, 76, 87, 92, 106, 112, 129, 132, 133, 137, 148, 150, 211, 219, 225, 231, 234, 243], "ζ = 1/2": [85, 85, 90, 90, 119, 119, 120, 120, 129, 129, 155, 155, 212, 212, 217, 217, 246, 246]}, "(0, 0, ζ)": {"ζ = 0": [0, 0, 0, 88, 91, 118, 122, 122, 122, 129, 155, 159, 213, 219, 222, 222, 253, 265], "ζ = 1/8*": [8, 8, 16, 88, 89, 119, 121, 121, 123, 129, 155, 157, 213, 219, 222, 222, 253, 265], "ζ = 1/4*": [15, 15, 30, 87, 87, 120, 120, 120, 123, 129, 155, 156, 214, 218, 223, 223, 252, 267], "ζ = 3/8*": [20, 20, 40, 84, 85, 119, 119, 121, 125, 128, 152, 156, 214, 218, 223, 223, 251, 268], "ζ = 1/2": [21, 22, 43, 83, 85, 119, 119, 122, 126, 128, 151, 157, 214, 218, 223, 223, 251, 268]}}, "density_of_states": {"bin_width_cm-1": 20, "percent_of_modes": [0, 2, 5, 8, 10, 9, 21, 12, 0, 0, 11, 12, 9, 0]}, "mean_frequency_cm-1": 149, "mean_frequency_by_element_cm-1": {"V": 196, "Br": 125}, "debye_temperature_of_the_mean_frequency_K": 286, "widest_gap_cm-1": 52, "branch_groups": [{"branches": 12, "range_cm-1": [0, 159], "kinetic_energy_percent": {"Br": 89, "V": 11}}, {"branches": 6, "range_cm-1": [211, 268], "kinetic_energy_percent": {"V": 77, "Br": 23}}], "zero_point_energy_meV_per_atom": 27.7, "vibrational_free_energy_meV_per_atom": {"50 K": 27, "100 K": 22, "200 K": 1, "298 K": -32, "600 K": -176, "1000 K": -427}, "vibrational_entropy_J_per_K_mol_atoms": {"50 K": 4.5, "100 K": 13.5, "200 K": 27.4, "298 K": 36.6, "600 K": 53.6, "1000 K": 66.3}, "isochoric_heat_capacity_J_per_K_mol_atoms": {"50 K": 8.6, "100 K": 17.1, "200 K": 22.4, "298 K": 23.7, "600 K": 24.6, "1000 K": 24.8}, "isochoric_specific_heat_at_298_K_J_per_g_K": 0.338, "mean_on_site_force_constant_N_per_m": {"V": 128, "Br": 85}, "rms_displacement_along_one_axis_at_298_K_Å": {"V": 0.108, "Br": 0.112}, "rms_displacement_along_one_axis_at_0_K_Å": {"V": 0.047, "Br": 0.046}, "rms_displacement_by_axis_at_298_K_Å": {"V": {"c": 0.12, "perpendicular to c": 0.102}, "Br": {"c": 0.117, "perpendicular to c": 0.11}}}, "ground_state": {"method": "r²SCAN+U+rVV10", "program": "dft", "energy_above_hull_meV_per_atom": 0, "magnetic_order": "antiferromagnetic"}, "notes_on_the_results": {"notes": ["At Γ the optical modes are at 88, 91, 118, 121, 122, 122, 129, 155, 159, 213, 219, 222, 222, 253 and 258 cm⁻¹. That is without the field of a longitudinal wave, with which the highest is 265 cm⁻¹.", "On the zone's boundary, where a wave doubles the cell, the lowest mode at each point is 21 cm⁻¹ at q = (0, 0, 1/2), 47 cm⁻¹ at q = (1/4, 0, 0), 50 cm⁻¹ at q = (1/4, 0, 1/2), 73 cm⁻¹ at q = (1/4, 1/4, 0), 77 cm⁻¹ at q = (1/4, 1/4, 1/2), 80 cm⁻¹ at q = (0, 1/2, 1/2) and 85 cm⁻¹ at q = (1/2, 0, 0). The softest has 75% of its kinetic energy on Br and 25% on V, and moves the atoms mostly perpendicular to c.", "The displacements are rough, since they rest on long waves that slide layers, chains or molecules past one another.", "The forces are those of its calculated antiferromagnetic order at 0 K.", "The remaining notes are on the crystal's structure and ground state.", "In its magnetic order, a distortion strains the crystal by up to 0.5% and shifts atoms by up to 0.03 Å, which is averaged out in the structure that is given."]}, "run_times": {"this_property": ["r²SCAN+U+rVV10 single point (12 atoms, 48 k-points, spin-polarised): 25 s on 4 vCPUs (AMD EPYC).", "r²SCAN+U+rVV10 single point, 45 runs (spin-polarised): from 10 s (12 atoms, 48 k-points) to 23 s (24 atoms, 24 k-points) on 16 vCPUs (AMD EPYC), summing to 12 min.", "PBEsol+U single point (12 atoms, 30 k-points, spin-polarised): 9 s on 4 vCPUs (AMD EPYC).", "PBEsol+U relaxation, 2 runs (12 atoms, spin-polarised): 11 s (30 k-points, 9 steps) and 11 s (120 k-points, 2 steps) on 16 vCPUs (AMD EPYC).", "PBEsol+U single point with band energies, 3 runs (12 atoms, 120 k-points, spin-polarised): from 11 s (bands at 17 k-points) to 15 s (bands at 78 k-points) on 16 vCPUs (AMD EPYC), summing to 38 s.", "PBEsol+U DFPT permittivity and Born charges with their ground state (12 atoms, 48 k-points, further k-points of its own for the field's response, spin-polarised): 22 s on 16 vCPUs (AMD EPYC).", "phonopy, phonon spectrum and thermal properties from given force constants (6 atoms): 2 s on 4 vCPUs (AMD EPYC).", "phonopy, phonon density of states from given force constants (6 atoms): 2 s on 4 vCPUs (AMD EPYC).", "phonopy, phonon dispersion from given force constants (6 atoms): 2 s on 4 vCPUs (AMD EPYC).", "Together these used 3.6 vCPU-hours."]}}